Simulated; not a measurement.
{"formula": "TlCuIF2", "space_group": "P2_1/m", "property": "relaxed structure and formation energy", "method": {"name": "r²SCAN", "program": "our DFT code", "known_error": "On oxides and halides in our tests, it missed measured formation enthalpies by 0.07 eV per atom and volumes by 1% on average. Its competing phases and elements may have used any of our builds. Put on one zero, their energies agreed within 0.13 meV per atom in nine of ten, but about one magnetic run in fifty ended in another state."}, "notes": ["A learned potential took the relaxation's first steps, and DFT finished it. No distortion of lower symmetry was looked for, except any that an order of spins or orbitals brings, so the crystal may be unstable against one.", "The values with spin–orbit coupling rest on a further run, with no atom moved and the spins started along c. All the others leave it out. In our tests on six compounds, our DFT code and VASP differed by 0.01 eV per atom on average in the coupling's effect on the formation energy.", "The hull is built from a list of measured and predicted phases of these elements, in the same method. Most of those were relaxed by a learned potential and then loosely by DFT, which in a few left the potential's cell as it was.", "In our tests the cohesive energies of 22 transition metals missed by 0.4 eV per atom on average, and a compound carries its elements' errors in proportion.", "Without spin–orbit coupling, which lowers free atoms of Tl, Pb, Bi and Po, the cohesive energy is too high.", "The formation energy is relative to hcp Tl, fcc Cu, solid I₂ and F₂ molecules.", "Our list of phases has no other structure of this formula, so none was compared.", "r²SCAN binds monovalent Cu in halides too weakly against divalent Cu and the metal, by 0.3 to 0.5 eV for each Cu atom in our tests against measurement. So it makes the real CuCl, CuBr and CuI unstable, and halides with less Cu too stable.", "With spin–orbit coupling a gap in r²SCAN is usually too narrow, so it needn't be nearer the real one than the gap without.", "r²SCAN can choose the wrong magnetic order, or give one to a crystal that really has none."], "caution": "Some of these results are doubtful; see the notes after them.", "values": {"formation_energy_eV_per_atom": -1.352, "energy_above_hull_meV_per_atom": 61, "cohesive_energy_eV_per_atom": 3.15, "band_gap_eV": 0.6, "gap_is_direct": false, "least_direct_gap_eV": 0.9, "density_g_per_cm3": 6.6, "volume_Å3_per_atom": 21.78, "magnetic_order": "ferromagnetic", "kind_of_order_is_decided_in_this_method": false, "net_moment_μB_per_formula_unit": 1.0, "formation_energy_with_spin_orbit_eV_per_atom": -1.311, "band_gap_with_spin_orbit_eV": 0.47, "dimensions_of_bonding": 3, "is_polar": false, "nearest_neighbours_Å": {"Cu–F": 1.84, "Cu–I": 2.72, "Tl–F": 2.8}, "neighbours": {"Tl": "6 F (2 at 2.80, 2 at 2.89 and 2 at 3.03 Å) and 3 I (1 at 3.52, 1 at 3.65 and 1 at 3.75 Å)", "Cu": "2 F at 1.84 Å (180° apart) and 4 I (2 at 2.72 and 2 at 3.23 Å) [CuF₂I₄ octahedron, uneven bonds, angles 84 to 96°]", "I": "4 Cu (2 at 2.72 and 2 at 3.23 Å, the nearest two 93° apart) and 3 Tl (1 at 3.52, 1 at 3.65 and 1 at 3.75 Å)", "F": "1 Cu at 1.84 Å and 3 Tl (1 at 2.80, 1 at 2.89 and 1 at 3.03 Å)"}, "shortest_distances_of_other_pairs_Å": {"Cu–Cu": 3.94, "Tl–Cu": 3.98}, "lowest_mixture_of_other_formulas": [{"formula": "TlCuF3", "space_group": "I4/mcm", "share_of_atoms": 0.667, "formation_energy_eV_per_atom": -1.91, "structure_is_from": "our own calculations"}, {"formula": "Cu3I4", "space_group": "P-43m", "share_of_atoms": 0.156, "formation_energy_eV_per_atom": -0.24, "structure_is_from": "OQMD"}, {"formula": "TlI3", "space_group": "Pnma", "share_of_atoms": 0.089, "formation_energy_eV_per_atom": -0.398, "structure_is_from": "the Materials Project"}, {"formula": "TlI", "space_group": "Cmcm", "share_of_atoms": 0.089, "formation_energy_eV_per_atom": -0.754, "structure_is_from": "the Materials Project"}], "energy_above_that_mixture_meV_per_atom": 61}, "structure": {"cell": {"a": 4.25, "b": 7.871, "c": 6.726, "beta": 104.52}, "sites": [["Tl", "2e", 0.287, 0.25, 0.5611], ["Cu", "2a", 0, 0, 0], ["I", "2e", 0.6224, 0.25, 0.0958], ["F", "4f", 0.1341, 0.5524, 0.2743]], "relaxed_in": "r²SCAN", "before_relaxation": {"source": "a calculated one from the Alexandria database", "space_group": "Cmcm", "cell": {"a": 4.085, "b": 13.349, "c": 8.002}, "sites": [["Tl", "4c", 0, 0.2756, 0.25], ["Cu", "4a", 0, 0, 0], ["I", "4c", 0, 0.5379, 0.25], ["F", "8f", 0, 0.1376, 0.5469]]}}, "notes_on_the_results": {"notes": ["The crystal's relaxation began in space group Cmcm with 10 atoms in the primitive cell, and didn't keep that symmetry.", "Through its 3 I and 6 F, Tl shares faces with 2 Tl and 2 Cu, edges with 4 Tl and 4 Cu, and corners with 4 Tl and 4 Cu. Through its 4 I and 2 F, Cu shares faces with 2 Tl, edges with 4 Tl and 4 Cu, and corners with 4 Tl and 4 Cu (Cu–I–Cu 154°).", "The magnetic order is undecided, since an order that lay near or below parallel spins in rougher runs has no final run on this structure.", "The band gap is indirect, from a point near k = (0.08, 0.03, 0.47) to a point near k = (0.49, 0.39, 0). Both edges of the gap belong to the minority spin. The least direct gap within one spin lies at a point near k = (0.05, 0.01, −0.52). Here k is in the reciprocal axes of the conventional cell.", "Without a U, the gap in r²SCAN of a compound with moments on an open d shell can be several times too narrow."]}, "run_times": {"relaxation_and_ground_state": ["The learned potential PET-MAD, first guess at the structure, which DFT may not use (10 atoms): 22 s on 4 vCPUs (Intel Xeon).", "Our DFT code, r²SCAN single point, 8 runs: from 9 s (10 atoms, 96 k-points, light settings) to 1.7 min (20 atoms, 48 k-points, spin-polarised, light settings) on 4 vCPUs (Intel Xeon), summing to 5.7 min.", "Our DFT code, r²SCAN single point, 7 runs (spin-polarised): from 7 s to 21 s (both of those: 20 atoms, 48 k-points, light settings) on 16 vCPUs, summing to 2.0 min.", "Our DFT code, r²SCAN relaxation, 7 runs (spin-polarised): from 10 s (10 atoms, 480 k-points, 2 steps) to 1.9 min (20 atoms, 240 k-points, 5 steps) on 16 vCPUs, summing to 6.3 min.", "Our DFT code, r²SCAN single point with band energies, 3 runs (10 atoms, 192 k-points, spin-polarised): from 7 s (bands at 36 k-points) to 46 s (bands at 198 k-points) on 16 vCPUs, summing to 60 s.", "Our DFT code, r²SCAN single point with band energies (10 atoms, 60 k-points, bands at 23 k-points, spin-polarised): 37 s on 4 vCPUs (Intel Xeon).", "Our DFT code, r²SCAN+SOC single point with band energies, 2 runs (10 atoms, 60 k-points): 36 s (bands at 23 k-points) and 38 s (with a search for the band edges over many further k-points) on 16 vCPUs (Intel Xeon).", "Together these used 3.3 vCPU-hours."]}}